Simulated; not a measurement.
{"formula": "LaAl3", "space_group": "P6_3/mmc", "property": "relaxed structure and ground state", "method": {"name": "RPBE", "program": "dft", "in_general": "The crystal is relaxed with density functional theory in a plane-wave PAW code, using RPBE, a GGA functional, with spin. DFT starts from a learned potential's guess (PET-MAD or PET-OMat) where that lies near the starting structure, and from the starting structure too where the guess goes far. A few collinear magnetic orders are tried wherever a moment survives, and the relaxation keeps the starting symmetry unless such an order lowers it. All this is at 0 K, for perfectly ordered crystals, without zero-point energy, spin–orbit coupling, a Hubbard U or long-range dispersion forces."}, "values": {"volume_Å3_per_atom": 22.91, "density_g_per_cm3": 3.98, "formation_energy_eV_per_atom": -0.446, "band_gap_eV": 0.0, "magnetic_order": "none"}, "structure": {"cell": {"a": 6.746, "c": 4.65}, "sites": [["La", "2c", "1/3", "2/3", 0.25], ["Al", "6h", 0.8626, 0.7252, 0.25]], "relaxed_in": "RPBE", "starting_structure": "a calculated one from the Materials Project", "before_relaxation": {"space_group": "P6_3/mmc", "cell": {"a": 6.695, "c": 4.622}, "sites": [["La", "2c", "1/3", "2/3", 0.25], ["Al", "6h", 0.8645, 0.729, 0.25]]}}, "notes_on_the_results": {"notes": ["Relaxed LaAl₃: space group P6_3/mmc, 8 atoms in the primitive cell, 22.91 Å³ per atom, 3.98 g/cm³", "Neighbours: La has 12 Al (6 at 3.26 and 6 at 3.39 Å) [distorted anticuboctahedron]. Al has 6 Al (2 at 2.78 and 4 at 2.83 Å) and 4 La (2 at 3.26 and 2 at 3.39 Å).", "Formation energy: −0.446 eV per atom, from double hcp La (space group P6_3/mmc) and fcc Al (space group Fm-3m).", "Magnetism: no moments survive from a start with parallel spins.", "Band gap (RPBE): none, so it is a metal. The density of states at the Fermi level, averaged over about 0.1 eV, is 0.37 per eV per atom."]}, "run_times": {"this_calculation": ["RPBE single point, 4 runs (8 atoms): from 5 s (80 k-points, spin-polarised) to 14 s (216 k-points, spin-polarised, light settings) on 4 vCPUs, summing to 34 s.", "RPBE relaxation (8 atoms, 288 k-points, 5 steps): 24 s on 4 vCPUs (Intel Xeon).", "RPBE single point with band energies (8 atoms, 324 k-points, bands at 120 k-points): 31 s on 4 vCPUs (Intel Xeon).", "Together these used 5.9 vCPU-minutes."]}}